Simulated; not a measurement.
{"property": "cleavage", "host": "Al", "host_structure": "fcc", "plane": "(3 1 0)", "series": ["The cleavage of fcc Al", "The cleavage of fcc crystals on (3 1 0)"], "definition": "The work of separation is the energy to part the crystal at a cut, per unit area, and so is the sum of the two new faces' energies. The rigid one moves the two sides apart with no atom relaxed, and the traction is its slope with the opening. The cut is the one with the lowest relaxed work that was found in the plane's own cell, and the lowest work also counts any wider cell that was searched. Griffith's toughness is the stress intensity at which a sharp mode-I crack on this plane releases the lowest work, by anisotropic elasticity in plane strain. It is given as a range over the directions of the crack's front. It leaves out lattice trapping and plastic flow, so a ductile metal's real toughness is far higher. The z axis is the plane's normal, so a slab's upper face is (3 1 0).", "method": "r²SCAN in VASP 6.6.1 (a patched build), on 25 atoms that are 15.8 Å thick, in a cell of 3.99 × 6.31 Å, with about 12.5 Å of vacuum once they're apart. The learned potential PET-MAD ranked 1 cut of the plane's own cell, and searched the lowest for other forms, in 32 relaxations from shakes and bursts of heat. It searched 3 doubled cells likewise, for reconstructions and stepped cuts, in 165 more. r²SCAN then relaxed the starts that are listed, and every value and structure here is DFT's. No atom was added or removed, and a reconstruction of a longer period would be missed. Proposed forms in which a layer peels off, or a whole dense plane of a clean face slides onto other sites, were left out, since in a metastable crystal they begin another phase. The slab's middle, with 7 of its atoms, was held as in the crystal. The rest was relaxed on 72 k-points, and the energy is on 242 k-points, with Methfessel–Paxton smearing of 0.4 eV and, where its faces differ, a dipole correction. A relaxation had that only if the slab has a gap and its two vacuum levels differ by over 1 eV. The closed cell has the same points in the plane, and its cut was opened by lengthening its third vector, with fewer points along that as it opens, which can move the curve's tail by up to 3% of the work. All values are from plane waves to 600 eV and the PAW dataset Al. Stresses were corrected for the basis's Pulay stress. The clean cells were run without spin. PBEsol, RPBE and r²SCAN+rVV10 repeated the key energies, and the traction at r²SCAN's peak, as single points on its structures, strained to their own lattices, but for r²SCAN+rVV10, which is on r²SCAN's. The other functionals had the starting moments of r²SCAN's magnetic states, and tried no others. Bader's charges are from critic2. Neighbours are listed out to 3.44 Å, or to 1.22 times the nearest one's distance if that is more, and gaps are those on the k-mesh. There is no spin–orbit coupling, zero-point motion or temperature.", "known_errors": "The main method missed its check against published measurements, most of them taken from abstracts or at second hand: Griffith's toughness was off by 64% (1.3 MPa√m) at the median of 12 measured planes of metallic crystals, and too low in 9, as plastic flow adds to the real one, and the order was right in 60% of the pairs whose measurements differ by over 30%. The plane of lowest toughness was one that is seen to cleave most readily in 36 of 47 crystals. In a sample of planes, a finer k-mesh or a thicker slab moved the work by under 1%, but by 3% where a face reconstructs deeply. Single points in a second code, our DFT code, on the same structures gave most works within 2%, and all within about 4%. With dispersion a slab still attracts its images: twice the vacuum raised such functionals' works by up to 0.013 J/m², which is 3% of a layered crystal's. A harder search of the wider cells was then added wherever a wider form competes, except in metallic elements, but such a plane may have a still lower one. The traction is that of the cut of the lowest rigid work, and on the learned potential another cut's peak is over 10% lower in 4% of planes.", "rigid_work_of_separation_J_per_m2": {"r2SCAN": 2.43, "PBEsol": 2.45, "RPBE": 1.945, "r2SCAN+rVV10": 2.74}, "relaxed_work_of_separation_J_per_m2": {"r2SCAN": 2.38, "PBEsol": 2.41, "RPBE": 1.9, "r2SCAN+rVV10": 2.69}, "relaxed_work_of_separation_in_a_wider_cell_J_per_m2": {"r2SCAN": 2.34, "PBEsol": 2.37, "RPBE": 1.858, "r2SCAN+rVV10": 2.66}, "agreement_on_the_lowest_work": "The methods span 0.802 J/m², or 35% of their mean size.", "peak_traction_GPa": {"r2SCAN": 15.1, "PBEsol": 13.0, "RPBE": 11.5, "r2SCAN+rVV10": 15.4}, "agreement_on_the_traction": "The methods span 3.9 GPa, or 28% of their mean size.", "opening_at_the_peak_r2SCAN_ang": 0.6, "Griffith_toughness_r2SCAN_MPa_sqrt_m": [0.53, 0.54], "stiffness_along_the_normal_r2SCAN_GPa": 148, "cut": {"bonds_broken_in_the_cell": "14 Al–Al of 2.82 Å", "outermost_atoms": "1 Al on both faces", "gap_between_its_atomic_planes_ang": 0.63, "bonds_broken_per_nm2": 55.7, "rigid_work_per_broken_bond_r2SCAN_eV": 0.27}, "perfect_crystal_r2SCAN": {"space_group": "Fm-3m (225)", "conventional_cell_to_which_the_indices_refer": {"a_ang": 3.988}, "atoms": [{"element": "Al", "neighbours_ang": "12 Al at 2.820", "bader_charge_e": 0.0}]}, "rigid_opening_r2SCAN": {"columns": ["opening_ang", "energy_J_per_m2", "traction_GPa"], "rows": ["0 | 0.0 | 0.08", "0.15 | 0.064 | 7.7", "0.3 | 0.217 | 12.2", "0.45 | 0.42 | 14.5", "0.6 | 0.644 | 15.1", "0.8 | 0.938 | 14.0", "1.05 | 1.253 | 11.2", "1.4 | 1.583 | 7.9", "1.9 | 1.903 | 5.18", "2.6 | 2.176 | 2.82", "3.6 | 2.354 | 1.0", "apart | 2.429 | –"]}, "starts_on_the_coarser_mesh_r2SCAN": [{"start": "the rigid cut", "work_J_per_m2": 2.38, "ended": "as the one given"}, {"start": "a shake of the best", "work_J_per_m2": 2.38}, {"start": "the potential's lowest", "cells": 2, "cut": "another, which is stepped", "work_J_per_m2": 2.34, "ended": "as the one given"}], "relaxed_slab_r2SCAN": {"work_function_eV": 4.26, "outermost_atoms_of_either_face": [{"element": "Al", "depth_ang": 0.0, "moved_outwards_ang": -0.12, "moved_sideways_ang": 0.05, "neighbours_ang": "2 Al at 2.741, 2 Al at 2.751, 2 Al at 2.764", "bader_charge_e": -0.06}, {"element": "Al", "depth_ang": 0.49, "moved_outwards_ang": 0.02, "moved_sideways_ang": 0.01, "neighbours_ang": "2 Al at 2.751, 2 Al at 2.824, 2 Al at 2.834, 2 Al at 2.848", "bader_charge_e": 0.05}, {"element": "Al", "depth_ang": 1.05, "moved_outwards_ang": 0.09, "moved_sideways_ang": 0.03, "neighbours_ang": "1 Al at 2.746, 4 Al at 2.833, 2 Al at 2.874, 2 Al at 2.888", "bader_charge_e": 0.08}, {"element": "Al", "depth_ang": 1.79, "moved_outwards_ang": -0.02, "moved_sideways_ang": 0.01, "neighbours_ang": "2 Al at 2.764, 1 Al at 2.793, 3 Al at 2.809, 1 Al at 2.820, 4 Al at 2.835", "bader_charge_e": -0.01}, {"element": "Al", "depth_ang": 2.44, "moved_outwards_ang": -0.04, "moved_sideways_ang": 0.03, "neighbours_ang": "1 Al at 2.736, 1 Al at 2.776, 2 Al at 2.799, 2 Al at 2.814, 5 Al at 2.842, 1 Al at 2.886", "bader_charge_e": -0.05}], "structure": {"cell_ang": [[3.988, 0.0, 0.0], [0.0, 6.306, 0.0], [0.0, 0.0, 27.6]], "atoms_ang": ["Al 1.994 1.940 6.371", "Al 3.988 3.770 6.865", "Al 5.982 5.707 7.417", "Al 7.976 7.572 8.163", "Al 9.970 9.486 8.811", "Al 11.964 11.365 9.382", "Al 13.958 13.232 10.037", "Al 15.953 15.119 10.679", "Al 17.947 17.020 11.300", "Al 19.941 18.917 11.925", "Al 21.935 20.809 12.556", "Al 23.929 22.701 13.186", "Al 25.923 24.593 13.817", "Al 27.917 26.484 14.448", "Al 29.911 28.376 15.078", "Al 31.905 30.268 15.709", "Al 33.899 32.165 16.334", "Al 35.893 34.066 16.955", "Al 37.887 35.953 17.597", "Al 39.881 37.820 18.252", "Al 41.875 39.699 18.823", "Al 43.869 41.613 19.470", "Al 45.864 43.478 20.217", "Al 47.858 45.415 20.769", "Al 49.852 47.245 21.263"]}}, "slab_in_the_wider_cell_r2SCAN": {"cell": "6.31 × 7.98 Å", "sort": "a stepped cut, which shares the atoms otherwise between the sides", "work_function_eV": 4.27, "outermost_atoms_of_either_face": [{"element": "Al", "depth_ang": 0.0, "neighbours_ang": "2 Al at 2.725, 2 Al at 2.737, 2 Al at 2.767", "bader_charge_e": -0.02}, {"element": "Al", "depth_ang": 0.54, "neighbours_ang": "1 Al at 2.726, 1 Al at 2.768, 2 Al at 2.786, 3 Al at 2.800", "bader_charge_e": -0.02}, {"element": "Al", "depth_ang": 0.54, "neighbours_ang": "1 Al at 2.723, 2 Al at 2.774, 2 Al at 2.796, 2 Al at 2.805", "bader_charge_e": -0.02}, {"element": "Al", "depth_ang": 1.05, "neighbours_ang": "1 Al at 2.738, 2 Al at 2.781, 2 Al at 2.825, 1 Al at 2.834, 2 Al at 2.878, 1 Al at 2.953", "bader_charge_e": 0.09}, {"element": "Al", "depth_ang": 1.07, "neighbours_ang": "1 Al at 2.772, 2 Al at 2.790, 2 Al at 2.807, 2 Al at 2.850, 1 Al at 2.883", "bader_charge_e": 0.03}], "structure": {"cell_ang": [[0.0, 6.306, 0.0], [-7.976, 0.0, 0.0], [0.0, 0.0, 28.3]], "atoms_ang": ["Al 1.993 1.980 6.402", "Al 8.040 3.823 6.945", "Al 3.929 3.822 6.943", "Al 9.971 5.757 7.451", "Al 5.982 5.633 7.474", "Al 12.037 7.579 8.094", "Al 7.905 7.581 8.110", "Al 13.957 9.464 8.723", "Al 9.973 9.471 8.868", "Al 15.963 11.368 9.421", "Al 11.954 11.371 9.416", "Al 17.949 13.249 10.011", "Al 13.956 13.229 10.052", "Al 19.953 15.114 10.673", "Al 15.941 15.110 10.676", "Al 21.936 17.001 11.284", "Al 17.946 17.022 11.325", "Al 23.936 18.906 11.930", "Al 19.934 18.903 11.929", "Al 25.923 20.810 12.556", "Al 21.935 20.810 12.556", "Al 27.917 22.701 13.186", "Al 23.929 22.701 13.186", "Al 29.911 24.593 13.817", "Al 25.923 24.593 13.817", "Al 31.905 26.485 14.447", "Al 27.917 26.485 14.447", "Al 33.899 28.377 15.078", "Al 29.911 28.377 15.078", "Al 35.894 30.268 15.708", "Al 31.905 30.268 15.708", "Al 37.894 32.175 16.335", "Al 33.893 32.172 16.334", "Al 39.882 34.056 16.939", "Al 35.892 34.077 16.980", "Al 41.888 35.968 17.588", "Al 37.875 35.964 17.591", "Al 43.872 37.849 18.211", "Al 39.880 37.829 18.253", "Al 45.874 39.707 18.848", "Al 41.865 39.709 18.843", "Al 47.856 41.607 19.396", "Al 43.871 41.614 19.541", "Al 49.923 43.497 20.154", "Al 45.791 43.499 20.170", "Al 51.846 45.445 20.790", "Al 47.858 45.321 20.813", "Al 53.900 47.256 21.321", "Al 49.788 47.255 21.319", "Al 55.835 49.098 21.862"]}}, "run_times": ["r²SCAN relaxation of the crystal, in VASP (1 atoms): 97 s on 16 vCPUs (AMD EPYC).", "a search of cuts and their faces on the learned potential PET-MAD (25 atoms): 99 s on 16 vCPUs (Intel Xeon).", "r²SCAN relaxation of a slab, in VASP, 3 runs (25 to 50 atoms): 360 to 1,887 s each on 32 vCPUs (AMD EPYC, Intel Xeon).", "r²SCAN relaxation of a slab, from a shake, in VASP (25 atoms): 633 s on 32 vCPUs (AMD EPYC).", "r²SCAN single point of the closed cell, in VASP (25 atoms): 1,244 s on 32 vCPUs (AMD EPYC).", "r²SCAN single point of a slab, in VASP, 4 runs (25 to 50 atoms): 290 to 1,737 s each on 32 vCPUs (AMD EPYC, Intel Xeon).", "r²SCAN single point of a partly opened cut, in VASP, 10 runs (25 atoms): 633 to 2,417 s each on 32 vCPUs (AMD EPYC, Intel Xeon).", "PBEsol relaxation of the crystal, in VASP (1 atoms): 20 s on 16 vCPUs (AMD EPYC).", "PBEsol single point of the closed cell, in VASP (25 atoms): 286 s on 32 vCPUs (AMD EPYC).", "PBEsol single point of a slab, in VASP, 4 runs (25 to 50 atoms): 266 to 1,619 s each on 32 vCPUs (AMD EPYC).", "PBEsol single point of a partly opened cut, in VASP (25 atoms): 430 s on 32 vCPUs (AMD EPYC).", "RPBE relaxation of the crystal, in VASP (1 atoms): 23 s on 16 vCPUs (AMD EPYC).", "RPBE single point of the closed cell, in VASP (25 atoms): 362 s on 32 vCPUs (AMD EPYC).", "RPBE single point of a slab, in VASP, 4 runs (25 to 50 atoms): 186 to 1,452 s each on 32 vCPUs (AMD EPYC, Intel Xeon).", "RPBE single point of a partly opened cut, in VASP (25 atoms): 584 s on 32 vCPUs (AMD EPYC).", "r²SCAN+rVV10 single point of the closed cell, in VASP (25 atoms): 840 s on 32 vCPUs (AMD EPYC).", "r²SCAN+rVV10 single point of a slab, in VASP, 4 runs (25 to 50 atoms): 435 to 3,057 s each on 32 vCPUs (AMD EPYC, Intel Xeon).", "r²SCAN+rVV10 single point of a partly opened cut, in VASP (25 atoms): 1,197 s on 32 vCPUs (AMD EPYC).", "a search of faces in a wider cell on the learned potential PET-MAD, 3 runs (50 atoms): 312 to 365 s each on 16 vCPUs (AMD EPYC).", "r²SCAN phonons and stiffness of the unstrained crystal, in VASP (32 atoms): 5,259 s on 32 vCPUs (AMD EPYC)."]}